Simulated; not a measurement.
{"formula": "La3Ag2Ga3", "space_group": "Cmcm", "property": "orbital make-up of the electronic states", "method": {"name": "r²SCAN, with Löwdin's projections of the states", "program": "our DFT code", "known_error": "In our tests on 61 crystals, our DFT code and VASP agreed within 0.05 eV on a centre and 1 point on a share nine times in ten, but another choice of orbitals often changes a share by 10 to 60% of itself, and typically moves a centre by 0.1 eV, or by 0.3 for an early metal's d and 0.7 for a metal's p."}, "notes": ["Our DFT code projects the states on free atoms' orbitals, made orthogonal by Löwdin's method, and our own script averages over energy, so counts and shares are approximate.", "A shell's centre is the mean energy of the middle 80% of its filled states, over all its element's atoms, and its marks are the means around their 10% and 90% points. Its count includes its share of the bonds, so a formally empty shell has one too.", "Energies are from the Fermi level, and states are counted down to −12 eV, or −17 for La 5d, Ga 4s and Ga 4p. A shell may have gaps between its marks, so its centre is a mean and needn't be a level. Weight in a distant band can pull a mark far out, and the centre too.", "Densities of states are of both spins, and are converged to about 5%, except beside narrow peaks and in dips. Those at the Fermi level are averaged over about 0.1 eV, so beside a steep edge they take in its tail.", "The rest of the states lies in shells that aren't named, such as most elements' outer s, or in no orbital, as between the atoms. Most metals' empty p shells aren't projected on, so their neighbours' counts and shares take in part of that weight.", "The d shell of La is wide enough to take in part of the neighbours' states, so its weight in the filled states and at the Fermi level can be too high.", "The f shell of La is empty in the free atom, so its count is mixed in from other states, and its weight in the filled states and at the Fermi level depends much on the projection."], "values": {"filled_shells": {"La 5d": {"electrons_per_atom": 2.1, "centre_eV": -1.86, "lower_mark_eV": -5.9, "upper_mark_eV": -0.2}, "La 4f": {"electrons_per_atom": 0.1, "centre_eV": -1.24, "lower_mark_eV": -4.9, "upper_mark_eV": -0.1}, "Ag 4d": {"electrons_per_atom": 9.7, "centre_eV": -5.09, "lower_mark_eV": -5.7, "upper_mark_eV": -4.5}, "Ga 4s": {"electrons_per_atom": 1.2, "centre_eV": -6.07, "lower_mark_eV": -7.6, "upper_mark_eV": -2.8}, "Ga 4p": {"electrons_per_atom": 2.3, "centre_eV": -1.62, "lower_mark_eV": -4.9, "upper_mark_eV": -0.3}}, "states_at_the_fermi_level_per_eV_per_atom": 0.69, "mean_states_per_eV_per_atom_in_ranges_from_the_fermi_level": {"−1.5 to 0 eV": 0.74, "−0.3 to 0 eV": 0.86, "0 to 0.3 eV": 0.58, "0 to 1.5 eV": 0.65}, "shares_at_the_fermi_level_percent": {"La 5d": 45, "Ga 4p": 39, "La 4f": 6, "Ag 4d": 3, "Ga 4s": 1, "the rest": 6}, "states_at_the_fermi_level_per_eV_per_atom_of_its_element": {"La 5d": 0.83, "La 4f": 0.11, "Ag 4d": 0.075, "Ga 4s": 0.019, "Ga 4p": 0.72}}, "structure": {"cell": {"a": 4.685, "b": 10.855, "c": 15.665}, "sites": [["La", "4c", 0, 0.1175, 0.25], ["La", "8f", 0, 0.388, 0.1062], ["Ag", "8f", 0, 0.3113, 0.5998], ["Ga", "4c", 0, 0.8268, 0.25], ["Ga", "8f", 0, 0.1007, 0.0403]], "relaxed_in": "r²SCAN", "starting_structure": "a calculated one from the Alexandria database"}, "ground_state": {"method": "r²SCAN", "program": "our DFT code", "energy_above_hull_meV_per_atom": 37, "magnetic_order": "none"}, "notes_on_the_results": {"notes": ["Within 1.5 eV of the Fermi level the density of states, per eV and atom and averaged over about 0.1 eV, is highest (0.94) at −0.25 eV. It stays above half of that from −1.73 to +0.28 eV, which reaches beyond those 1.5 eV. Within 1.5 eV of the Fermi level it is lowest (0.31) at +1.15 eV."]}, "run_times": {"this_property": ["Our DFT code, r²SCAN single point with density of states (16 atoms, 192 k-points, 1,125-point k-mesh for the density of states): 53 s on 16 vCPUs (AMD EPYC)."]}}